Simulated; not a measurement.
{"formula": "Mg3InSe4", "space_group": "P-43m", "property": "relaxed structure and formation energy", "method": {"name": "r²SCAN+rVV10", "program": "dft"}, "notes": ["A learned potential took the relaxation's first steps, and DFT finished it. No distortion of lower symmetry was looked for, except any that an order of spins or orbitals brings, so the crystal may be unstable against one.", "The hull is built from a list of measured and predicted phases of these elements, in the same method. Most of those were relaxed by a learned potential and then loosely by DFT, which in a few left the potential's cell as it was.", "The states at the Fermi level are averaged over about 0.1 eV.", "The formation energy is relative to hcp Mg, fcc In and trigonal Se.", "Our list of phases has no other structure of this formula, so none was compared."], "structure": {"cell": {"a": 6.064}, "sites": [["Mg", "3c", 0, 0.5, 0.5], ["In", "1a", 0, 0, 0], ["Se", "4e", 0.2634, 0.2634, 0.2634]], "relaxed_in": "r²SCAN+rVV10", "before_relaxation": {"source": "a calculated one from the Alexandria database", "space_group": "P-43m", "cell": {"a": 6.143}, "sites": [["Mg", "3c", 0, 0.5, 0.5], ["In", "1a", 0, 0, 0], ["Se", "4e", 0.2637, 0.2637, 0.2637]]}}, "values": {"formation_energy_eV_per_atom": -1.12, "energy_above_hull_meV_per_atom": 148, "cohesive_energy_eV_per_atom": 3.48, "band_gap_eV": 0.0, "states_at_fermi_level_per_eV_per_atom": 0.29, "unenhanced_sommerfeld_coefficient_mJ_per_K2_per_mol_of_atoms": 0.69, "density_g_per_cm3": 3.75, "volume_Å3_per_atom": 27.87, "magnetic_order": "none", "dimensions_of_bonding": 3, "is_polar": false, "nearest_neighbours_Å": {"Mg–Se": 2.58, "In–Se": 2.77}, "neighbours": {"Mg": "4 Se at 2.58 Å [MgSe₄ tetrahedron, angles 104 to 113°]", "In": "4 Se at 2.77 Å [InSe₄ tetrahedron]", "Se": "3 Mg at 2.58 Å and 1 In at 2.77 Å"}, "lowest_mixture_of_other_formulas": [{"formula": "MgSe", "space_group": "Fm-3m", "share_of_atoms": 0.75, "formation_energy_eV_per_atom": -1.473, "structure_is_from": "the Materials Project"}, {"formula": "InSe", "space_group": "R3m", "share_of_atoms": 0.25, "formation_energy_eV_per_atom": -0.654, "structure_is_from": "the Materials Project"}], "energy_above_that_mixture_meV_per_atom": 148}, "notes_on_the_results": {"notes": ["Through its 4 Se, Mg shares corners with 8 Mg (Mg–Se–Mg 112°) and 4 In. Through its 4 Se, In shares corners with 12 Mg.", "No lower state came from starting with parallel or opposed spins."], "on_the_method": {"known_error": "On compounds with a large volume per atom in our tests, it missed measured formation enthalpies by 0.06 eV per atom and volumes by 1.7% on average. Its competing phases and elements may have used any of our builds. Put on one zero, their energies agreed within 0.13 meV per atom in nine of ten, but about one magnetic run in fifty ended in another state."}}, "run_times": {"relaxation_and_ground_state": ["The learned potential PET-MAD, first guess at the structure, which DFT may not use (8 atoms): 10 s on 4 vCPUs (Intel Xeon).", "r²SCAN+rVV10 single point, 6 runs: from 6 s (8 atoms, 128 k-points, light settings) to 21 s (16 atoms, 4×4×4 k-mesh, spin-polarised, light settings) on 4 vCPUs (AMD EPYC), summing to 73 s.", "r²SCAN+rVV10 single point (16 atoms, 64 k-points, spin-polarised, light settings): 10 s on 16 vCPUs (AMD EPYC).", "r²SCAN+rVV10 relaxation (8 atoms, 256 k-points, 4 steps): 11 s on 16 vCPUs (AMD EPYC).", "r²SCAN+rVV10 single point with band energies (8 atoms, 256 k-points, bands at 72 k-points): 11 s on 16 vCPUs (AMD EPYC).", "Together these used 14 vCPU-minutes."]}}